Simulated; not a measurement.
{"material": "AlN with In on 16.7% of the cation sites, with the dopants filling whole columns along c, stress-free", "series": ["AlN with 8 In on cation sites, in a cell of 48 formula units, stress-free: the dopants' arrangement changes", "AlN with 8 X on cation sites, in a cell of 48 formula units, with the dopants filling whole columns along c, stress-free: the element X changes", "AlN with n In on cation sites, in a cell of 48 formula units, with the dopants filling whole columns along c, stress-free: the number n changes"], "method": "Plane-wave PAW DFT in our DFT code, with static nuclei, in a neutral periodic cell of 48 formula units, Al40In8N48. Structures were searched with the learned potential PET-MAD, which also proposed the steps, and relaxed on r²SCAN+rVV10's forces at the k-point (¼, ¼, ¼). Values in r²SCAN, PBEsol and LDA are each relaxed again in that functional, on its own lattice, and HSE06's are single points on the r²SCAN+rVV10 structures. Energies, gaps and charges are taken on four k-points that include Γ, after a search for lower electronic states, which also tries spin in the main method, and in the others if the gap is narrow. A gap is between the last filled and the first empty level there, a defect's included. The smooth cutoff is centred at 570 eV, or 510 eV in HSE06. The cell's size and c/a are free, and it keeps its hexagonal or cubic shape. Coordinations are Hoppe's effective ones, with their weighted bond lengths. The layered structure is the wurtzite's own cell, relaxed with each column's mean buckling held at zero, so it needn't be a minimum. Rock salt and zinc blende have a quasi-random arrangement of their own. Two cells' levels are lined up by the mean electrostatic potential at their N atoms. There is no vibrational, surface or interface energy.", "known_errors": ["The checks against measurements give mean differences, for r²SCAN+rVV10 unless another method is named. Our marks were set beforehand. A value's is in brackets, and changes between compositions or stresses have to be within 50% of their size, with 80% going the right way.", "The lattice constant a, against AlScN and GaScN films: 0.8% off on 13 values (mark 1%); the changes are 31% off; 9 of 9 go the right way. This met our marks.", "The ratio c/a, against AlScN, AlBN, GaScN and ZnMgO films: 0.9% off on 20 values (mark 1.5%); the changes are 33% off; 12 of 12 go the right way. This met our marks.", "The HSE06 gap, against AlScN, AlBN, AlYN and ZnMgO films: 12% off on 13 values (mark 10%); the changes are 39% off; 7 of 8 go the right way. This missed our marks.", "The dopant's share past which rock salt is lower than wurtzite, against where it first appears in films: 33% off on 4 values (mark 25%). This missed our marks. It's 49% against 35 to 40% in AlScN, 37% against 58% in ZnMgO, and 19% against 30% in AlCrN.", "Other dopants weren't checked, nor the effects of vacancies or strain.", "VASP's r²SCAN+rVV10 differs by 1% on 7 energies (of 339 meV per formula unit on average).", "In undoped crystals, on 33 energies (of 350 meV per formula unit on average), the differences from the RPA are 3% for r²SCAN+rVV10, 5% for r²SCAN, 9% for PBEsol, 6% for LDA and 4% for HSE06.", "A doped cell's stress-free phases are searched twice, the second time harder. So a lower form may remain.", "Another quasi-random arrangement of the dopants changed 36 energies between phases by 5% on average, and 27 meV per formula unit at most."], "energy_over_the_wurtzite_phase_meV_per_formula_unit": {"layered hexagonal (held flat)": {"r²SCAN+rVV10": 329.1, "r²SCAN": 338.5, "PBEsol": 294.6, "LDA": 299.1, "HSE06": 329.3, "methods_agree_on_the_sign": "yes"}, "rock salt": {"r²SCAN+rVV10": 488.6, "r²SCAN": 532.7, "PBEsol": 405.1, "LDA": 401.5, "HSE06": 496.4, "methods_agree_on_the_sign": "yes"}, "zinc blende": {"r²SCAN+rVV10": 52.7, "r²SCAN": 53.1, "PBEsol": 45.8, "LDA": 45.6, "HSE06": 56.1, "methods_agree_on_the_sign": "yes"}}, "lowest_of_these": {"r²SCAN+rVV10": "wurtzite", "r²SCAN": "wurtzite", "PBEsol": "wurtzite", "LDA": "wurtzite", "HSE06": "wurtzite"}, "changes": {"from": "AlN with In on 16.7% of the cation sites, stress-free", "the wurtzite phase's own energy, in meV per formula unit": {"r²SCAN+rVV10": -19.2, "r²SCAN": -19.1, "PBEsol": -16.2, "LDA": -16.4, "HSE06": -18.3, "methods_agree_on_the_sign": "yes"}, "the layered hexagonal (held flat) phase's energy over the wurtzite phase's, in meV per formula unit": {"r²SCAN+rVV10": 16.8, "r²SCAN": 16.7, "PBEsol": 15.3, "LDA": 16.0, "HSE06": 16.7, "methods_agree_on_the_sign": "yes"}, "the rock salt phase's energy over the wurtzite phase's, in meV per formula unit": {"r²SCAN+rVV10": 19.2, "r²SCAN": 19.1, "PBEsol": 16.2, "LDA": 16.3, "HSE06": 18.3, "methods_agree_on_the_sign": "yes"}, "the zinc blende phase's energy over the wurtzite phase's, in meV per formula unit": {"r²SCAN+rVV10": 19.2, "r²SCAN": 19.1, "PBEsol": 16.2, "LDA": 16.4, "HSE06": 18.3, "methods_agree_on_the_sign": "yes"}, "the wurtzite phase's gap, in eV": {"r²SCAN+rVV10": 0.07, "r²SCAN": 0.07, "PBEsol": 0.07, "LDA": 0.07, "HSE06": 0.08, "methods_agree_on_the_sign": "yes"}, "the wurtzite phase's last filled and first empty levels, in eV": {"HSE06": [-0.11, -0.04]}}, "phases": {"wurtzite": {"search": "PET-MAD relaxed 51 starts, of which 51 kept this phase, and r²SCAN+rVV10 refined 2.", "r²SCAN+rVV10": {"a_A": 3.173, "c_A": 5.089, "c_over_a": 1.604, "mean_u": 0.3816, "least_and_most_buckling_of_a_column_A": [0.38, 0.69], "volume_per_cation_site_A3": 22.19, "by_element": {"Al": {"coordination": 4.0, "bond_A": 1.897, "bader_charge_e": 2.5}, "In": {"coordination": 4.0, "bond_A": 2.129, "bader_charge_e": 1.56}, "N": {"coordination": 3.8, "bond_A": 1.915, "bader_charge_e": -2.34}}}, "r²SCAN": {"a_A": 3.178, "c_A": 5.098}, "PBEsol": {"a_A": 3.18, "c_A": 5.103}, "LDA": {"a_A": 3.154, "c_A": 5.063}, "gap_eV": {"r²SCAN+rVV10": 3.49, "r²SCAN": 3.49, "PBEsol": 2.91, "LDA": 3.12, "HSE06": 4.28}}, "layered hexagonal (held flat)": {"r²SCAN+rVV10": {"a_A": 3.353, "c_A": 4.338, "c_over_a": 1.294, "mean_u": 0.5, "least_and_most_buckling_of_a_column_A": [0.0, 0.0], "volume_per_cation_site_A3": 21.12, "by_element": {"Al": {"coordination": 4.3, "bond_A": 1.948, "bader_charge_e": 2.52}, "In": {"coordination": 5.0, "bond_A": 2.148, "bader_charge_e": 1.67}, "N": {"coordination": 4.3, "bond_A": 1.973, "bader_charge_e": -2.38}}}, "r²SCAN": {"a_A": 3.356, "c_A": 4.348}, "PBEsol": {"a_A": 3.363, "c_A": 4.343}, "LDA": {"a_A": 3.338, "c_A": 4.302}, "gap_eV": {"r²SCAN+rVV10": 2.58, "r²SCAN": 2.59, "PBEsol": 2.06, "LDA": 2.27, "HSE06": 3.34}, "last_filled_and_first_empty_levels'_shifts_from_the_wurtzite_phase_eV": {"HSE06": [1.17, 0.23]}}, "rock salt": {"search": "PET-MAD relaxed 51 starts, of which 51 kept this phase, and r²SCAN+rVV10 refined 2.", "r²SCAN+rVV10": {"a_A": 4.162, "volume_per_cation_site_A3": 18.02, "by_element": {"Al": {"coordination": 5.8, "bond_A": 2.049, "bader_charge_e": 2.53}, "In": {"coordination": 5.9, "bond_A": 2.188, "bader_charge_e": 1.74}, "N": {"coordination": 5.7, "bond_A": 2.066, "bader_charge_e": -2.4}}}, "r²SCAN": {"a_A": 4.168}, "PBEsol": {"a_A": 4.171}, "LDA": {"a_A": 4.137}, "gap_eV": {"r²SCAN+rVV10": 4.23, "r²SCAN": 4.2, "PBEsol": 3.39, "LDA": 3.47, "HSE06": 4.88}, "last_filled_and_first_empty_levels'_shifts_from_the_wurtzite_phase_eV": {"HSE06": [0.73, 1.34]}}, "zinc blende": {"search": "PET-MAD relaxed 51 starts, of which 51 kept this phase, and r²SCAN+rVV10 refined 2.", "r²SCAN+rVV10": {"a_A": 4.464, "volume_per_cation_site_A3": 22.24, "by_element": {"Al": {"coordination": 4.0, "bond_A": 1.9, "bader_charge_e": 2.49}, "In": {"coordination": 4.0, "bond_A": 2.118, "bader_charge_e": 1.52}, "N": {"coordination": 3.8, "bond_A": 1.918, "bader_charge_e": -2.33}}}, "r²SCAN": {"a_A": 4.47}, "PBEsol": {"a_A": 4.473}, "LDA": {"a_A": 4.438}, "gap_eV": {"r²SCAN+rVV10": 3.19, "r²SCAN": 3.19, "PBEsol": 2.63, "LDA": 2.83, "HSE06": 3.95}, "last_filled_and_first_empty_levels'_shifts_from_the_wurtzite_phase_eV": {"HSE06": [0.12, -0.21]}}}, "r²SCAN+rVV10_structure_of_the_wurtzite_phase": {"cell_A": [[9.52, 0.0, 0.0], [0.0, 10.993, 0.0], [0.0, 0.0, 10.179]], "fractional_positions": {"Al": "0.9944 0.0012 0.9994; 0.1612 0.2509 0.9993; 0.0012 0.1665 0.2489; 0.1577 0.4159 0.2510; 0.9944 0.0012 0.4994; 0.1612 0.2509 0.4993; 0.0012 0.1665 0.7489; 0.1577 0.4159 0.7510; 0.9939 0.4992 0.9997; 0.1593 0.7520 0.9998; 0.0037 0.6659 0.2489; 0.1586 0.9157 0.2506; 0.9939 0.4992 0.4997; 0.1593 0.7520 0.4998; 0.0037 0.6659 0.7489; 0.1586 0.9157 0.7506; 0.5055 0.2434 0.0009; 0.3293 0.1669 0.2510; 0.5055 0.2434 0.5009; 0.3293 0.1669 0.7510; 0.5012 0.7542 0.0013; 0.3258 0.6780 0.2511; 0.5018 0.9197 0.2507; 0.5012 0.7542 0.5013; 0.3258 0.6780 0.7511; 0.5018 0.9197 0.7507; 0.6737 0.9983 0.9990; 0.8342 0.2481 0.9986; 0.6712 0.1595 0.2488; 0.8411 0.4109 0.2507; 0.6737 0.9983 0.4990; 0.8342 0.2481 0.4986; 0.6712 0.1595 0.7488; 0.8411 0.4109 0.7507; 0.6776 0.4969 0.0034; 0.8393 0.7527 0.0006; 0.8387 0.9199 0.2492; 0.6776 0.4969 0.5034; 0.8393 0.7527 0.5006; 0.8387 0.9199 0.7492", "In": "0.3314 0.9996 0.9989; 0.5017 0.4088 0.2496; 0.3314 0.9996 0.4989; 0.5017 0.4088 0.7496; 0.3281 0.5043 0.9984; 0.3281 0.5043 0.4984; 0.6694 0.6717 0.2502; 0.6694 0.6717 0.7502", "N": "0.0004 0.0041 0.1875; 0.1658 0.2512 0.1879; 0.9991 0.1648 0.4383; 0.1461 0.4098 0.4359; 0.0004 0.0041 0.6875; 0.1658 0.2512 0.6879; 0.9991 0.1648 0.9383; 0.1460 0.4098 0.9359; 0.9986 0.5005 0.1878; 0.1624 0.7529 0.1871; 0.9990 0.6634 0.4379; 0.1453 0.9108 0.4358; 0.9986 0.5005 0.6878; 0.1624 0.7529 0.6871; 0.9990 0.6634 0.9379; 0.1453 0.9108 0.9358; 0.3284 0.9990 0.2120; 0.5011 0.2254 0.1850; 0.3319 0.1853 0.4356; 0.5175 0.4088 0.4597; 0.3284 0.9990 0.7120; 0.5011 0.2254 0.6850; 0.3319 0.1853 0.9356; 0.5175 0.4088 0.9597; 0.3161 0.5107 0.2104; 0.4836 0.7603 0.1851; 0.3316 0.6892 0.4360; 0.5191 0.9123 0.4350; 0.3161 0.5107 0.7104; 0.4836 0.7602 0.6851; 0.3316 0.6892 0.9360; 0.5191 0.9123 0.9350; 0.6707 0.9959 0.1876; 0.8351 0.2464 0.1887; 0.6706 0.1628 0.4378; 0.8354 0.4126 0.4378; 0.6707 0.9959 0.6876; 0.8351 0.2464 0.6887; 0.6706 0.1628 0.9378; 0.8354 0.4126 0.9378; 0.6871 0.4914 0.1853; 0.8540 0.7607 0.1857; 0.6691 0.6660 0.4621; 0.8346 0.9162 0.4373; 0.6871 0.4914 0.6853; 0.8540 0.7607 0.6856; 0.6691 0.6660 0.9621; 0.8346 0.9162 0.9373"}}, "run_times": ["one phase's search with PET-MAD, and its r²SCAN+rVV10 relaxations in our DFT code, 4 runs (96 atoms): 119 to 258 s each on 8 vCPUs (AMD EPYC).", "one phase's search with PET-MAD, and its r²SCAN+rVV10 relaxations in our DFT code, 2 runs (96 atoms): 124 to 143 s each on 4 vCPUs (AMD EPYC).", "one route's r²SCAN+rVV10 relaxations and elastic bands in our DFT code, with starts and steps from PET-MAD (96 atoms): 662 s on 8 vCPUs (AMD EPYC).", "r²SCAN+rVV10 single points in our DFT code, with a search for lower electronic states and Bader charges (96 atoms): 346 s on 8 vCPUs (AMD EPYC).", "the phases, bands and saddle relaxed again in r²SCAN, in our DFT code, with steps from PET-MAD (96 atoms): 422 s on 8 vCPUs (Intel Xeon).", "r²SCAN single points in our DFT code, with a search for lower electronic states (96 atoms): 78 s on 8 vCPUs (AMD EPYC).", "the phases, bands and saddle relaxed again in PBEsol, in our DFT code, with steps from PET-MAD (96 atoms): 430 s on 8 vCPUs (Intel Xeon).", "PBEsol single points in our DFT code, with a search for lower electronic states (96 atoms): 54 s on 8 vCPUs (AMD EPYC).", "the phases, bands and saddle relaxed again in LDA, in our DFT code, with steps from PET-MAD (96 atoms): 417 s on 8 vCPUs (AMD EPYC).", "LDA single points in our DFT code, with a search for lower electronic states (96 atoms): 184 s on 8 vCPUs (Intel Xeon).", "HSE06 single points in our DFT code, with a search for lower electronic states (96 atoms): 651 s on 16 vCPUs (AMD EPYC)."]}